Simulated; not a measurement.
{"formula": "YNi2B2C", "space_group": "I4/mmm", "property": "phonon-limited electrical resistivity", "method": {"name": "Harmonic phonons and their coupling to the electrons by linear response in r²SCAN, without spin–orbit coupling, and then the Boltzmann equation, whose result our own script scales to the converged plasma energy", "program": "dft", "known_error": "In our tests it gave 0.35 to 1.6 times the measured resistivities of 37 compounds, and typically 0.85 times."}, "notes": ["The mesh of phonons stands for a supercell 14 Å wide. The electrons' smearing of 0.4 eV, with which the phonons were calculated, can hide a weak charge-density wave. For the sums over the Fermi surface, the phonons and their coupling were interpolated onto a much denser mesh.", "The resistivity that is given without an axis is the inverse of the conductivity's mean over directions, the mean free path is a mean too, and the plasma energy a root mean square.", "In our tests on 20 superconductors, λ in r²SCAN was typically 1.5 times the value inferred from experiment."], "caution": "Some of these results are doubtful; see the notes after them.", "values": {"resistivity_300K_microohm_cm": 34, "resistivity_by_axis_300K_microohm_cm": {"a": 31, "c": 43}, "resistivity_rise_300K_percent_per_K": 0.42, "resistivity_77K_microohm_cm": 3.9, "resistivity_of_8nm_wire_along_best_of_three_axes_300K_microohm_cm": 40, "current_weighted_mean_free_path_300K_nm": 3.6, "drude_lifetime_300K_fs": 6.4, "electronic_thermal_conductivity_by_wiedemann_franz_300K_W_per_m_K": 22, "plasma_energy_eV": 4.8, "plasma_energy_by_axis_eV": {"a": 4.9, "c": 4.4}, "root_mean_square_fermi_speed_1e6_m_per_s": 0.38, "states_of_both_spins_at_fermi_level_per_eV_per_atom": 0.64, "electron_phonon_coupling_lambda": 0.75, "transport_electron_phonon_coupling": 0.88, "phonon_energy_below_which_half_of_the_transport_coupling_lies_meV": 22, "phonon_energy_below_which_half_of_the_resistivity_at_77K_lies_meV": 15}, "measured": ["Measured: plasma energy 4.25 eV (by reflectance and electron energy loss).", "Measured: plasma energy 4.25 eV (reflectance and EELS).", "Measured: resistivity 50 μΩ cm (polycrystal, 300 K, four-probe).", "Measured: resistivity 36 μΩ cm (single crystal, 300 K)."], "structure": {"cell": {"a": 3.519, "c": 10.404}, "sites": [["Y", "2a", 0, 0, 0], ["Ni", "4d", 0, 0.5, 0.25], ["B", "4e", 0, 0, 0.3565], ["C", "2b", 0, 0, 0.5]], "relaxed_in": "r²SCAN", "starting_structure": "a calculated one from the Materials Project"}, "ground_state": {"method": "r²SCAN", "program": "dft", "energy_above_hull_meV_per_atom": 0, "magnetic_order": "none"}, "notes_on_the_results": {"notes": ["The density of states is averaged over much less than 0.1 eV, and a mean over that range differs from it.", "In μΩ cm, the resistivity is 1207 times the transport coupling, λ_tr, over the square of the plasma energy in eV, times 0.86 for how fully 300 K excites the phonons, and times 0.84 for the rest: the current favours the states that scatter least, and the bands change within kT of the Fermi level. The rise with temperature and the value at 77 K are by Ziman's formula, which at 77 K lay 10 to 80% above the full Boltzmann equation in our tests.", "The wire is a square one along a, the best of three directions at right angles, whose walls scatter every electron diffusely. Wires in other directions may differ: in our two tests on cubic metals, they gave up to 7% more in NiAl, and about twice as much in ReO₃.", "The mean free path isn't scaled to the converged plasma energy, and its convergence with the mesh for the Fermi surface wasn't checked. With an eighth of the points on the mesh for the Fermi surface, the resistivity comes out within 1%, and the wire's differs by 1%. The density of states on the mesh for the Fermi surface is 5% above the converged one, so λ is probably about as much too high. The figure that is given for the states at the Fermi level is the converged one, and not the mesh's. The phonons' own mesh wasn't refined. At q = (0.5, 0, 0.5) in the reciprocal axes of the cell that is given, where a distortion would double the primitive cell, the phonons are merely interpolated, so an instability there could be missed.", "The Fermi level lies on a narrow peak, where the density of states is 45% above its mean over about 0.2 eV either way. The smeared phonons don't feel that peak, and scattering would wash it out, so λ may be too high. Spin fluctuations are left out, and if they are strong here they would add to the resistivity."]}, "run_times": {"this_property": ["r²SCAN single point, 2 runs (6 atoms): 5 s (147 k-points) and 8 s (1,600 k-points) on 4 vCPUs (AMD EPYC).", "r²SCAN relaxation (6 atoms, 576 k-points, 4 steps): 9 s on 4 vCPUs (AMD EPYC).", "r²SCAN DFPT electron–phonon coupling with its ground state, Boltzmann resistivity and Eliashberg equations (6 atoms, 256 k-points, 32-point q-mesh, 6,912-point fine k- and q-mesh): 42 min on 16 vCPUs (AMD EPYC).", "Together these used 11 vCPU-hours."]}}